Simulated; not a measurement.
{"formula": "LaAgGa2", "space_group": "Pnma", "property": "optical response and colour of a metal", "method": {"name": "r²SCAN", "program": "dft", "known_error": "In our tests on 21 metals, its reflectance near 633 nm missed the measured one by 4 percentage points in the median, but by 19 to 28 in copper, TiN and AuAl₂, and in an earlier test by 38 in VN."}, "notes": ["The spectrum is that of independent particles, without local fields or spin–orbit coupling. The free electrons' damping isn't calculated, but taken as 0.1 eV. The transitions between bands are smeared by 0.1 eV, and their lifetimes, which would smooth peaks and dips, are left out.", "A reflectance is a flat surface's at normal incidence, and the colour is that of its mirror reflection in daylight. They and ε are means over polarisations. The film is free-standing and has that mean ε, and the sunlight is AM1.5G. The sphere is far smaller than the wavelength, and a value for a range is a mean over photon energy.", "r²SCAN puts the filled d bands of Ag too high, so any transitions from them begin too low, in a true metal by some tenths of an eV. r²SCAN misplaces the f levels of La, so the transitions from or to them are unreliable."], "caution": "Some of these results are doubtful; see the notes after them.", "values": {"unscreened_plasma_energy_of_free_electrons_eV": null, "polarisation_of_plasmon_and_onset": "none, as they are those of the mean ε", "lowest_plasmon_eV": null, "interband_onset_eV": null, "reflectance_percent": {"450 nm": 62, "550 nm": 60, "633 nm": 60, "650 nm": 60}, "permittivity_at_633_nm": {"ε1": 1.9, "ε2": 32}, "interband_ε2": {"0.5 eV": 29, "0.75 eV": 44, "1 eV": 44, "1.25 eV": 35, "1.5 eV": 36, "2 eV": 31, "3 eV": 16, "5 eV": 6.6}, "colour_CIELAB": {"L*": 82, "a*": 1, "b*": -2, "C*": 2}, "sunlight_absorbed_by_an_opaque_piece_percent": 40, "daylight_through_a_10_nm_film_percent": 14, "width_of_hyperbolic_range_eV": 0.0, "absorption_of_a_small_sphere_in_water_um2_per_um3": {"400 to 700 nm": 11, "700 to 1350 nm": 3.1}, "mean_interband_ε2_from_800_to_2500_nm": 39}, "structure": {"cell": {"a": 7.155, "b": 4.526, "c": 10.446}, "sites": [["La", "4c", 0.2105, 0.25, 0.1679], ["Ag", "4c", 0.4648, 0.25, 0.9024], ["Ga", "4c", 0.0856, 0.25, 0.8507], ["Ga", "4c", 0.2956, 0.25, 0.4624]], "relaxed_in": "r²SCAN", "starting_structure": "a guess, made by putting other elements into another crystal's structure, and relaxing or resizing it with learned potentials"}, "ground_state": {"method": "r²SCAN", "program": "dft", "energy_above_hull_meV_per_atom": 38, "magnetic_order": "none"}, "notes_on_the_results": {"notes": ["In this method it is a semimetal, whose few free carriers depend on how the Fermi level is smeared. Their plasma energy comes out about 1.3 eV (1.4 along a, 1.5 along b and 1.0 along c), which is too rough to count as a value, and the plasmon gets none either.", "Up to 8 eV, the mean ε₂ of the transitions between bands has a local peak of 43 at 0.9 eV. It is already over 1 at 0.3 eV, the lowest energy that is looked at, so no onset is given.", "At 633 nm, depending on the polarisation, it reflects 60% along a, 59% along b and 61% along c, a contrast of 3 points by the unrounded values.", "The absorption of a small sphere of it in water has no strong, clear peak between 0.5 and 5 eV, but rises to 84 μm² per μm³ by 5 eV. The sphere's plasmon needs ε₁ near −3.5 and a small ε₂.", "From 2.09 eV to 2.36 eV, ε₁ is negative for one polarisation and positive for another. But to count as hyperbolic it has to be larger in size than ε₂ in both, and no such range is 0.05 eV wide. Within that stretch it comes nearest at 2.16 eV, where ε is −2.6 + 32i along a, −0.59 + 27i along b and 1.9 + 29i along c."]}, "run_times": {"this_property": ["r²SCAN single point with independent-particle optics (16 atoms, 168 k-points, 84-point k-mesh for the optics, 258 bands, k·p interpolation between the k-points): 2.2 min on 4 vCPUs (AMD EPYC)."]}}